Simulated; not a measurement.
{"material": "Mo(110) on HfSiO₄(100) (zircon structure)", "family": "metal films on oxides and halides", "design": {"metal": "Mo(110)", "substrate": "HfSiO4(100)"}, "interface": "Mo(110) on HfSiO₄(100) (zircon structure)", "metal_structure": "bcc", "model": "A clean film on a clean face, at 0 K. It is strained to a common cell with at least six of its atoms to a layer, and never to a smaller one or a multiple of that, even where the two lattices match, so it usually meets the face at many different sites. The work of adhesion is the work to part them, or twice the metal's surface energy if that is less. The contact angle follows from it by the Young–Dupré equation.", "method": "r²SCAN+rVV10 with PAW at 450 eV, in the DFT code. The learned potential PET-MAD searched for the face's reconstruction and the film's placing, and DFT relaxed the lowest that it found, with the ceramic's lower half held and the film's outer layers rigid. There is no dipole correction. Each material's crystal and surface energy, and an insulator's band edges, were calculated once beforehand, and aren't among this design's timed runs.", "check_against_measurements": {"summary": "The work of adhesion was compared with published wetting, mostly read at second hand (Harding 1970, Ogino 1973, Li 1992, Gladkikh 2015, and others). Nearly all is of liquid drops, whose works were divided by 0.78, the median ratio of the liquids' measured tensions to the calculated surface energies. On 46 pairs, changes were 0.73 J/m² off, against 0.84 for predicting none, but changes of substrate alone were no better than predicting none, and Fe, Co and Ni on silica came out about 1 J/m² too low. So the least change is supported only for a change of metal. A single contact angle, fitted to all pairs, does better, at 0.60. Pairs that reacted in the laboratory were left out, though some are allowed here, such as Ti on MgO. The angle was not scored, and the height and the barrier are unchecked. Three pairs that were found later, on Y₂O₃ and BaTiO₃, were missed by 0.4 to 0.6 J/m², and leave those figures nearly as they are. Only 16 of the listed crystals were compared, so the rest are unchecked, as are films of Sb, Bi and compounds.", "properties": {"work of adhesion": {"bar": "missed, with an error in a change of 0.73 J/m² where at most 0.45 was allowed, and 73% of signs right where 80% were needed", "least_change_taken_as_resolved": "0.8 J/m²"}}, "failed": {"a work of adhesion's change between two substrates": "an error in a change of 0.68 J/m², against a bar of 0.45 and 0.60 for predicting no change"}}, "known_limit": "The work to part is the strained film's, while the metal's surface energy is the unstrained one. The contact angle, the cap on the work of adhesion and any interface energy therefore mix the two, and may be biased where the strain changes the film's area by over 5%, as it does in this cell. The size of that bias wasn't calculated.", "work_of_adhesion_J_per_m2": 1.26, "work_to_part_J_per_m2": 1.26, "work_to_part_before_sides_relax_J_per_m2": 1.73, "work_to_part_by_PET_MAD_J_per_m2": 0.8, "given_back_as_sides_relax_J_per_m2": {"film": 0.09, "ceramic": 0.39}, "contact_angle_degrees": 129, "metal_surface_energy_J_per_m2": 3.37, "ceramic_surface_energy_mean_of_both_faces_J_per_m2": 1.37, "first_layer_above_highest_ceramic_atom_angstrom": 1.97, "first_layer_to_nearest_ceramic_atom": {"Mo–O": {"least_angstrom": 2.06, "mean_angstrom": 2.75, "film_atoms": 12, "film_atoms_near_the_least": 5, "near_means_within_angstrom": 0.35}, "Mo–Hf": {"least_angstrom": 3.2, "mean_angstrom": 3.68, "film_atoms": 12, "film_atoms_near_the_least": 6, "near_means_within_angstrom": 0.35}, "Mo–Si": {"least_angstrom": 3.37, "mean_angstrom": 3.69, "film_atoms": 12, "film_atoms_near_the_least": 6, "near_means_within_angstrom": 0.35}}, "in_the_top_angstrom_of_a_cell_of_the_bare_face": "2 O", "area_angstrom2": 78.3, "film_principal_strains": [-0.0153, -0.0514], "angle_as_laid_between_film_shortest_in_plane_bond_and_face_shortest_repeat_degrees": 55.7, "k_mesh": [4, 2, 1], "electron_barrier_with_HSE06_edges_eV": 2.53, "ceramic_HSE06_gap_on_its_mesh_eV": 7.3, "barrier_range_over_the_middle_atoms_eV": 0.46, "barrier_definition": "The bulk's HSE06 conduction edge, lined up on the electrostatic potential at the slab's middle atoms, less the slab's r²SCAN+rVV10 Fermi level. The range is the span of those atoms' line-ups. That span is between single sites of a thin, relaxed slab, and isn't the mean's error. In 173 test designs the innermost atoms alone moved the mean by at most about 0.25 eV.", "bulk_HSE06_and_r2SCAN_edges_seconds_on_16_CPUs": 36, "structure_relaxed_by_PET_MAD": {"cell_angstrom": [[5.964, 0.0, 0.0], [0.0, 13.133, 0.0], [0.0, 0.0, 28.666]], "elements": ["O", "O", "O", "O", "Hf", "Hf", "Si", "Si", "O", "O", "O", "O", "Hf", "Hf", "Si", "Si", "O", "O", "O", "O", "O", "O", "O", "O", "O", "O", "O", "O", "Hf", "Hf", "Si", "Si", "O", "O", "O", "O", "Hf", "Hf", "Si", "Si", "O", "O", "O", "O", "O", "O", "O", "O", "O", "O", "O", "O", "Hf", "Hf", "O", "O", "Si", "Si", "O", "O", "Hf", "Hf", "Si", "Si", "O", "O", "O", "O", "O", "O", "O", "O", "Mo", "Mo", "Mo", "Mo", "Mo", "Mo", "Mo", "Mo", "Mo", "Mo", "Mo", "Mo", "Mo", "Mo", "Mo", "Mo", "Mo", "Mo", "Mo", "Mo", "Mo", "Mo", "Mo", "Mo", "Mo", "Mo", "Mo", "Mo", "Mo", "Mo", "Mo", "Mo", "Mo", "Mo", "Mo", "Mo", "Mo", "Mo", "Mo", "Mo", "Mo", "Mo", "Mo", "Mo", "Mo", "Mo", "Mo", "Mo"], "positions_angstrom": [[2.48, 1.641, 5.5], [2.48, 8.208, 5.5], [3.483, 4.925, 5.5], [3.483, 11.491, 5.5], [5.156, 4.925, 6.723], [5.156, 11.491, 6.723], [3.689, 1.642, 6.557], [3.689, 8.208, 6.557], [4.838, 2.825, 6.553], [4.838, 9.391, 6.553], [4.838, 0.458, 6.553], [4.838, 7.025, 6.553], [0.808, 1.642, 6.723], [0.808, 8.208, 6.723], [2.274, 4.925, 6.557], [2.274, 11.491, 6.557], [1.126, 6.108, 6.553], [1.126, 12.674, 6.553], [1.126, 3.742, 6.553], [1.126, 10.308, 6.553], [2.705, 1.642, 7.901], [2.705, 8.208, 7.901], [3.259, 4.925, 7.901], [3.259, 11.492, 7.901], [5.618, 4.925, 8.747], [5.618, 11.492, 8.747], [0.346, 1.642, 8.747], [0.346, 8.208, 8.747], [2.237, 1.642, 9.956], [2.237, 8.208, 9.956], [0.746, 4.925, 9.956], [0.746, 11.492, 9.956], [1.82, 6.139, 9.956], [1.82, 12.706, 9.956], [1.82, 3.711, 9.956], [1.82, 10.277, 9.956], [3.728, 4.925, 9.956], [3.728, 11.492, 9.956], [5.219, 1.642, 9.956], [5.219, 8.208, 9.956], [4.144, 2.856, 9.956], [4.144, 9.423, 9.956], [4.144, 0.427, 9.956], [4.144, 6.994, 9.956], [5.663, 4.923, 11.204], [5.647, 11.494, 11.198], [0.308, 1.645, 11.204], [0.309, 8.215, 11.202], [2.637, 1.638, 12.079], [2.636, 8.223, 12.076], [3.338, 4.928, 12.069], [3.303, 11.499, 12.001], [5.263, 4.935, 13.262], [5.2, 11.498, 13.249], [4.791, 2.864, 13.251], [4.788, 9.42, 13.332], [3.704, 1.65, 13.294], [3.704, 8.21, 13.288], [4.794, 0.443, 13.325], [4.801, 7.007, 13.234], [0.72, 1.647, 13.25], [0.715, 8.216, 13.247], [2.282, 4.94, 13.288], [2.209, 11.494, 13.188], [1.179, 6.141, 13.283], [1.139, 12.71, 13.222], [1.195, 3.724, 13.305], [1.136, 10.283, 13.217], [2.594, 1.622, 14.506], [2.592, 8.216, 14.5], [3.389, 4.998, 14.501], [3.337, 11.495, 14.339], [6.056, 15.843, 16.452], [7.486, 17.994, 16.502], [6.264, 11.441, 16.458], [7.703, 13.627, 16.342], [9.05, 15.814, 16.405], [4.546, 17.992, 16.344], [6.062, 7.027, 16.441], [7.716, 9.255, 16.34], [9.218, 11.44, 16.353], [4.793, 13.607, 16.412], [9.054, 7.048, 16.36], [4.8, 9.262, 16.409], [4.657, 15.831, 18.622], [6.157, 18.005, 18.682], [4.676, 11.436, 18.64], [6.153, 13.624, 18.621], [7.646, 15.794, 18.627], [9.142, 18.006, 18.645], [4.655, 7.042, 18.605], [6.153, 9.247, 18.618], [7.662, 11.436, 18.644], [9.137, 13.618, 18.615], [7.647, 7.081, 18.607], [9.138, 9.251, 18.608], [6.154, 15.815, 20.943], [7.645, 18.004, 20.943], [6.154, 11.437, 20.943], [7.645, 13.626, 20.943], [9.136, 15.815, 20.943], [4.663, 18.004, 20.943], [6.154, 7.059, 20.943], [7.645, 9.248, 20.943], [9.136, 11.437, 20.943], [4.663, 13.626, 20.943], [9.136, 7.059, 20.943], [4.663, 9.248, 20.943], [4.663, 15.815, 23.166], [6.154, 18.004, 23.166], [4.663, 11.437, 23.166], [6.154, 13.626, 23.166], [7.645, 15.815, 23.166], [9.136, 18.004, 23.166], [4.663, 7.059, 23.166], [6.154, 9.248, 23.166], [7.645, 11.437, 23.166], [9.136, 13.626, 23.166], [7.645, 7.059, 23.166], [9.136, 9.248, 23.166]]}, "structure_relaxed_by_DFT": {"cell_angstrom": [[5.964, 0.0, 0.0], [0.0, 13.133, 0.0], [0.0, 0.0, 28.666]], "elements": ["O", "O", "O", "O", "Hf", "Hf", "Si", "Si", "O", "O", "O", "O", "Hf", "Hf", "Si", "Si", "O", "O", "O", "O", "O", "O", "O", "O", "O", "O", "O", "O", "Hf", "Hf", "Si", "Si", "O", "O", "O", "O", "Hf", "Hf", "Si", "Si", "O", "O", "O", "O", "O", "O", "O", "O", "O", "O", "O", "O", "Hf", "Hf", "O", "O", "Si", "Si", "O", "O", "Hf", "Hf", "Si", "Si", "O", "O", "O", "O", "O", "O", "O", "O", "Mo", "Mo", "Mo", "Mo", "Mo", "Mo", "Mo", "Mo", "Mo", "Mo", "Mo", "Mo", "Mo", "Mo", "Mo", "Mo", "Mo", "Mo", "Mo", "Mo", "Mo", "Mo", "Mo", "Mo", "Mo", "Mo", "Mo", "Mo", "Mo", "Mo", "Mo", "Mo", "Mo", "Mo", "Mo", "Mo", "Mo", "Mo", "Mo", "Mo", "Mo", "Mo", "Mo", "Mo", "Mo", "Mo", "Mo", "Mo"], "positions_angstrom": [[2.48, 1.641, 5.5], [2.48, 8.208, 5.5], [3.483, 4.925, 5.5], [3.483, 11.491, 5.5], [5.156, 4.925, 6.723], [5.156, 11.491, 6.723], [3.689, 1.642, 6.557], [3.689, 8.208, 6.557], [4.838, 2.825, 6.553], [4.838, 9.391, 6.553], [4.838, 0.458, 6.553], [4.838, 7.025, 6.553], [0.808, 1.642, 6.723], [0.808, 8.208, 6.723], [2.274, 4.925, 6.557], [2.274, 11.491, 6.557], [1.126, 6.108, 6.553], [1.126, 12.674, 6.553], [1.126, 3.742, 6.553], [1.126, 10.308, 6.553], [2.705, 1.642, 7.901], [2.705, 8.208, 7.901], [3.259, 4.925, 7.901], [3.259, 11.492, 7.901], [5.618, 4.925, 8.747], [5.618, 11.492, 8.747], [0.346, 1.642, 8.747], [0.346, 8.208, 8.747], [2.237, 1.642, 9.956], [2.237, 8.208, 9.956], [0.746, 4.925, 9.956], [0.746, 11.492, 9.956], [1.82, 6.139, 9.956], [1.82, 12.706, 9.956], [1.82, 3.711, 9.956], [1.82, 10.277, 9.956], [3.728, 4.925, 9.956], [3.728, 11.492, 9.956], [5.219, 1.642, 9.956], [5.219, 8.208, 9.956], [4.144, 2.856, 9.956], [4.144, 9.423, 9.956], [4.144, 0.427, 9.956], [4.144, 6.994, 9.956], [5.643, 4.924, 11.174], [5.635, 11.492, 11.177], [0.324, 1.642, 11.179], [0.325, 8.212, 11.178], [2.649, 1.637, 12.043], [2.646, 8.222, 12.042], [3.324, 4.925, 12.021], [3.304, 11.494, 11.98], [5.241, 4.932, 13.241], [5.197, 11.495, 13.258], [4.805, 2.86, 13.208], [4.792, 9.421, 13.292], [3.722, 1.648, 13.258], [3.718, 8.207, 13.256], [4.797, 0.434, 13.29], [4.808, 7.002, 13.197], [0.74, 1.65, 13.255], [0.734, 8.208, 13.25], [2.27, 4.936, 13.248], [2.208, 11.494, 13.171], [1.177, 6.142, 13.229], [1.148, 12.716, 13.19], [1.189, 3.719, 13.247], [1.144, 10.274, 13.186], [2.611, 1.644, 14.469], [2.606, 8.187, 14.468], [3.404, 4.974, 14.434], [3.332, 11.49, 14.33], [6.06, 15.833, 16.48], [7.552, 17.99, 16.554], [6.218, 11.43, 16.499], [7.676, 13.617, 16.38], [9.048, 15.784, 16.422], [4.533, 17.994, 16.362], [6.066, 7.027, 16.473], [7.689, 9.242, 16.376], [9.182, 11.43, 16.382], [4.745, 13.602, 16.47], [9.053, 7.066, 16.385], [4.75, 9.257, 16.473], [4.647, 15.826, 18.658], [6.142, 17.995, 18.698], [4.665, 11.428, 18.692], [6.145, 13.618, 18.647], [7.632, 15.794, 18.667], [9.121, 17.996, 18.684], [4.647, 7.031, 18.646], [6.145, 9.238, 18.65], [7.65, 11.427, 18.685], [9.131, 13.613, 18.641], [7.634, 7.064, 18.654], [9.131, 9.241, 18.638], [6.146, 15.807, 20.953], [7.637, 17.996, 20.953], [6.146, 11.429, 20.953], [7.637, 13.618, 20.953], [9.128, 15.807, 20.953], [4.655, 17.996, 20.953], [6.146, 7.051, 20.953], [7.637, 9.24, 20.953], [9.128, 11.429, 20.953], [4.655, 13.618, 20.953], [9.128, 7.051, 20.953], [4.655, 9.24, 20.953], [4.655, 15.807, 23.175], [6.146, 17.996, 23.175], [4.655, 11.429, 23.175], [6.146, 13.618, 23.175], [7.637, 15.807, 23.175], [9.128, 17.996, 23.175], [4.655, 7.051, 23.175], [6.146, 9.24, 23.175], [7.637, 11.429, 23.175], [9.128, 13.618, 23.175], [7.637, 7.051, 23.175], [9.128, 9.24, 23.175]]}, "run_times": ["search of a film's placings with PET-MAD (120 atoms): 73 s on 16 vCPUs (Intel Xeon).", "r²SCAN+rVV10 relaxation of a slab, 5 runs (48 to 120 atoms): 20 to 478 s each on 16 vCPUs (AMD EPYC).", "r²SCAN+rVV10 levels of a slab (120 atoms): 97 s on 16 vCPUs (AMD EPYC)."]}